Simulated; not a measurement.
{"formula": "RhSbSe", "space_group": "P2_13", "property": "point defect", "of": {"defect": "interstitial H"}, "method": {"name": "r²SCAN supercell at one k-point, searched from several starting structures in PBEsol, corrected for its size, and set against HSE06's band edges", "program": "VASP 6.6.1, with our DFT code for the band edges and the permittivity, and pydefect 0.10.1 for the correction", "known_error": "Hydrogen's levels were 0.07 eV from measured ones on average in eight semiconductors; formation energies were 0.5 eV off for Schottky and Frenkel pairs, nearly all in halides, and a like calculation of neutral oxygen vacancies was 0.8 eV off."}, "notes": ["This method can miss carriers that trap themselves on low-spin Co in its oxides, so it may miss one on Rh here, and a shallow level may in truth be deep.", "H₂ is taken as no richer than at 1000 K and 1 bar, and all else is at 0 K.", "Only its likeliest places were calculated, so a lower one may have been missed. Only the nearest neighbours are listed, so longer bonds may be left out."], "caution": "The crystal's structure or ground state is in some doubt; see the notes after the results.", "structure": {"cell": {"a": 6.224}, "sites": [["Rh", "4a", 0.2539, 0.2539, 0.2539], ["Sb", "4a", 0.6271, 0.6271, 0.6271], ["Se", "4a", 0.8713, 0.8713, 0.8713]], "relaxed_in": "r²SCAN", "starting_structure": "a calculated one from the Materials Project"}, "values": {"host_band_gap_eV": 1.19, "stable_charges": [1, 0], "transition_levels": [{"charges": "+1/0", "above_valence_band_eV": 1.14, "below_conduction_band_eV": 0.05, "kind": "shallow donor"}], "formation_energy_with_fermi_level_at_valence_band_top_eV": {"+1": 0.69, "0": 1.83, "-1": 3.08}, "formation_energy_with_fermi_level_in_mid_gap_eV": 1.29, "growth_for_these_energies": {"favours_the_defect": "most", "chemical_potentials_from_elements_at_0_K_eV": {"H": -0.71}, "in_equilibrium_with": ["H₂ gas at 1000 K and 1 bar"]}}, "ground_state": {"method": "r²SCAN", "program": "our DFT code", "energy_above_hull_meV_per_atom": 0, "magnetic_order": "none"}, "notes_on_the_results": {"notes": ["Charges from +1 to −1 were calculated, in a supercell of 48 atoms whose images lie 10.8 Å apart. There, at one mean-value k-point, away from Γ, VASP relaxed 13 defect structures with PBEsol, and then, with r²SCAN, the best at each charge that the defect held. A relaxation stops, often at its first step in the second functional, once it is predicted to gain under 4 meV more in the first or 8 meV in the second, and that gain is counted. One that runs out of steps may have up to 50 meV left. The size correction (after Kumagai and Oba) uses a static permittivity of 25.", "Aligned by the mean electrostatic potential, HSE06's valence-band top lies 0.24 eV below r²SCAN's, and its conduction-band bottom 0.07 eV above r²SCAN's, whose gap is 0.89 eV with the supercell's settings. These values leave out spin–orbit coupling, which narrows the ground state's gap by 0.05 eV. Unless it is said below, a deep level stays put while those edges move, so its depth changes by that edge's shift.", "The level (+1/0) is shallow: no deeper state of its electron was found by a search that began in PBEsol, and a hydrogen-like model with a calculated band mass of 2.3 free-electron masses binds it by roughly 0.051 eV. No negative state was found to be stable in the gap (though −1 misses by only 0.06 eV).", "At a charge of +1, it has 1 Rh at 1.57 Å.", "At a charge of −1 it or the atoms near it can rearrange, but the best such structure that was found misses being stable by 0.06 eV where it comes nearest: it has 1 Sb at 1.83 Å and 1 Rh at 1.99 Å.", "The remaining notes are on the crystal's structure and ground state.", "Without spin–orbit coupling, a narrow gap in r²SCAN of a compound of Sb, Te, Hg or Tl can be too wide as well as too narrow."]}, "run_times": {"this_property": ["Our DFT code, HSE06 single point with band energies (12 atoms, 54 k-points, bands at 5 k-points): 1.7 min on 16 vCPUs (AMD EPYC).", "Our DFT code, HSE06 single point (12 atoms, 54 k-points): 33 s on 16 vCPUs (AMD EPYC).", "Our DFT code, r²SCAN single point with band energies (12 atoms, 5×5×5 k-mesh, bands at 4 k-points): 10 s on 4 vCPUs (AMD EPYC).", "Our DFT code, r²SCAN DFPT Γ-point phonons, permittivity and Born charges with their ground state (12 atoms, 5×5×5 k-mesh, further k-points of its own for the field's response): 73 s on 16 vCPUs (AMD EPYC).", "pydefect, finite-size charge corrections, 13 runs: 2 s each on 4 vCPUs (Intel Xeon), summing to 26 s.", "Its runs, timed or not, include those on the perfect crystal, and any on an element, but not those behind its hull of competing phases."]}}